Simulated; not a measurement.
{"formula": "FeI2", "space_group": "P-3m1", "property": "relaxed structure and ground state", "method": {"name": "rVV10", "program": "VASP 6.6.1", "in_general": "The crystal is relaxed with density functional theory in VASP, a plane-wave PAW code, using rVV10, a nonlocal van der Waals functional, with spin. DFT starts from a learned potential's guess (PET-MAD or PET-OMat) where that lies near the starting structure, and from the starting structure too where the guess goes far. A few collinear magnetic orders are tried wherever a moment survives, and the relaxation keeps the starting symmetry unless such an order lowers it. All this is at 0 K, for perfectly ordered crystals, without zero-point energy, spin–orbit coupling or a Hubbard U. VASP gives the energies, forces and stresses, and our own optimiser moves the atoms and the cell, with the stress corrected for the finite cutoff.", "caveats": ["This functional's exchange is a GGA's, which makes a magnetic insulator's gap far too narrow, or closes it. In our test rev-vdW-DF2 gave NiCl₂ 1.0 eV, where HSE06 gave 4.2.", "The ground state's runs didn't search the filling of the open d or f shell, so a state of lower energy, perhaps with a gap, may have been missed."]}, "notes": ["This functional's exchange is a GGA's, which makes a magnetic insulator's gap far too narrow, or closes it. In our test rev-vdW-DF2 gave NiCl₂ 1.0 eV, where HSE06 gave 4.2."], "caution": "Some of these results are doubtful; see the notes after them.", "structure": {"cell": {"a": 4.043, "c": 6.679}, "sites": [["Fe", "1a", 0, 0, 0], ["I", "2d", "1/3", "2/3", 0.2438]], "relaxed_in": "rVV10", "starting_structure": "a calculated one from the Materials Project", "before_relaxation": {"space_group": "P-3m1", "cell": {"a": 4.038, "c": 7.041}, "sites": [["Fe", "1a", 0, 0, 0], ["I", "2d", "1/3", "2/3", 0.2272]]}}, "values": {"volume_Å3_per_atom": 31.51, "density_g_per_cm3": 5.44, "formation_energy_eV_per_atom": -0.05, "band_gap_eV": 0.0, "magnetic_order": "antiferromagnetic", "net_spin_moment_μB_per_formula_unit": 0.0, "largest_atomic_spin_moment_μB": 3.36}, "measured": ["Measured at an unlisted temperature: a = 4.040 Å and c = 6.750 Å (Wyckoff, Crystal Structures, volume 1, 1963; COD 9009103). The relaxed volume is 0.9% smaller. Only the cell is compared, since that entry's coordinates are uncertain."], "notes_on_the_results": {"notes": ["Relaxed FeI₂: space group P-3m1, 3 atoms in the primitive cell, 31.51 Å³ per atom, 5.44 g/cm³", "Neighbours: Fe has 6 I at 2.85 Å [FeI₆ octahedron]. I has 3 Fe at 2.85 Å.", "The strongest bonds, judged by their lengths, form layers, and the shortest contact between those is I–I at 4.14 Å.", "Formation energy: −0.050 eV per atom, from ferromagnetic bcc Fe (space group Im-3m) and solid I₂ (space group Cmce).", "Magnetism: undecided, since the states that were compared may fill their orbitals differently. The results here are for the one that ends lowest, which is antiferromagnetic, with no net moment. Spins are opposed in 1/3 of the Fe–Fe pairs at 4.04 Å. The spins form (101) layers 3.1 Å apart, two up and two down. The moments within atomic spheres, whose radii are about 0.4 of each atom's shortest bond and so grow with it, are Fe ±3.36; I ±0.13 and ±0.05 μB.", "This is the lowest state found from 14 collinear starts. On the structure relaxed from parallel spins, rougher runs with fewer k-points give the states these energies in meV per Fe, by the share of Fe–Fe pairs that are opposed: none at 4.05 Å and all at 6.71 Å, −15.6; this order (1/3 at 4.05 Å and half at 6.71 Å), −11.4; 1/3 at 4.05 Å and all at 6.71 Å, −9.0; 1/3 at 4.05 Å and none at 6.71 Å, −8.8; parallel, 0. With each relaxed and with the full k-points, this state lies 20 meV per Fe below parallel spins. The order that is lowest in the list ends 3.5 meV per Fe above this one. The list leaves out further states, from −7.6 up.", "This order drops a symmetry axis through the Fe ions, whose partly filled d level can then take a filling of its orbitals that parallel spins may have missed. So its difference from parallel spins may not be a coupling of the spins and isn't counted as one, and the order is in doubt.", "This order strains the crystal by up to 1.0% and shifts atoms by up to 0.06 Å, which is averaged out in the structure above. Before that averaging, Fe has 6 I (1 at 2.82, 4 at 2.84 and 1 at 2.90 Å).", "Band gap (rVV10): none, so it is a metal. The density of states at the Fermi level, averaged over about 0.1 eV, is 1.11 per eV per atom."], "on_the_method": {"caveats": ["This order drops a symmetry axis through the Fe ions, whose partly filled d level can then take a filling of its orbitals that parallel spins may have missed. So its difference from parallel spins may not be a coupling of the spins and isn't counted as one, and the order is in doubt."]}}, "run_times": {"this_calculation": ["VASP, rVV10 single point, 18 runs (light settings): from 14 s (3 atoms, 196 k-points) to 4.7 min (6 atoms, 72 k-points, spin-polarised) on 16 vCPUs, summing to 36 min.", "The learned potential PET-OMat, finite-difference Hessian to precondition DFT's relaxation, 11 runs: from 8 s (6 atoms) to 14 s (12 atoms) on 4 vCPUs (AMD EPYC), summing to 2.0 min.", "VASP, rVV10 relaxation, 11 runs: from 73 s (3 atoms, 144 k-points, 3 steps) to 1.8 h (12 atoms, 54 k-points, spin-polarised, 10 steps) on 16 vCPUs, summing to 4.1 h.", "VASP, rVV10 single point with band energies (12 atoms, 384 k-points, bands at 131 k-points, spin-polarised): 24 min on 16 vCPUs (AMD EPYC).", "Together these used 81 vCPU-hours."]}}